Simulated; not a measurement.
{"material": "amorphous Zn₅₅Si₃₀Ga₁₅ oxide", "nominal_atomic_percent": {"Ga": 6.32, "O": 57.89, "Si": 12.63, "Zn": 23.16}, "how_its_cells_were_made": "The learned potential PET-MAD-S 1.6 cooled 6 melts of about 97 atoms (starting temperature 3400 to 4000 K) at 76 to 88 K/ps, with its pressure corrected to DFT's, to 45% of their starting temperature, and then to 300 K in a few ps. VASP, in r²SCAN+rVV10 without spin, then relaxed each glass's atoms and volume at 0 K. Springs kept the hot anions from pairing. So fast a quench leaves more disorder than a real glass has, and the composition may really crystallise or unmix.", "cell": "Number 4 of 6. One cell's values scatter about the glass's.", "atoms_in_the_cell": {"Ga": 6, "O": 55, "Si": 12, "Zn": 22}, "structure": {"method": "A learned potential's quench, last relaxed in r²SCAN+rVV10 by our DFT code.", "cubic_cell_side_angstrom": 10.626, "positions_angstrom": {"Ga": [[6.1, 6.81, 2.94], [1.21, 7.12, 7.86], [4.03, 6.22, 9.16], [6.92, 5.85, 5.65], [4.15, 9.1, 10.45], [7.62, 3.85, 3.41]], "O": [[1.14, 9.07, 3.32], [10.54, 4.86, 6.62], [10.47, 5.93, 4.05], [5.84, 7.52, 4.65], [7.03, 5.51, 3.79], [8.13, 9.48, 0.19], [0.39, 7.33, 6.24], [2.74, 2.72, 6.99], [4.83, 6.03, 1.87], [4.61, 1.52, 9.04], [7.85, 5.03, 9.21], [9.12, 2.81, 8.04], [9.25, 0.39, 9.08], [6.9, 8.03, 1.93], [0.89, 1.42, 8.55], [8.16, 8.74, 8.23], [3.19, 0.0, 7.14], [0.61, 2.62, 2.13], [4.55, 4.51, 9.05], [6.62, 0.06, 8.99], [8.27, 3.48, 1.76], [0.48, 7.39, 0.82], [0.56, 5.92, 9.14], [5.71, 9.28, 6.58], [9.36, 8.95, 2.44], [0.61, 4.79, 0.84], [5.2, 10.04, 4.11], [9.0, 3.71, 4.53], [10.19, 0.57, 3.6], [0.58, 8.73, 8.53], [5.83, 6.36, 7.12], [2.38, 0.86, 4.91], [10.48, 1.95, 5.85], [3.72, 8.42, 1.52], [10.06, 2.7, 10.34], [4.41, 4.98, 5.02], [10.6, 9.93, 5.88], [3.47, 8.31, 5.33], [4.96, 7.81, 9.44], [2.12, 2.77, 10.54], [2.55, 9.88, 10.02], [8.27, 0.72, 5.51], [6.37, 2.48, 3.67], [8.59, 6.57, 6.02], [4.84, 1.59, 5.96], [1.73, 3.64, 4.32], [6.88, 4.02, 6.34], [5.19, 10.5, 0.48], [7.36, 0.01, 2.47], [6.68, 2.12, 0.07], [2.76, 6.32, 0.11], [2.93, 6.62, 7.74], [0.44, 10.5, 1.12], [2.38, 6.38, 2.72], [3.2, 1.08, 2.1]], "Si": [[0.73, 3.17, 0.64], [3.22, 1.35, 6.21], [9.89, 0.62, 5.22], [0.0, 9.99, 2.6], [8.08, 9.97, 9.29], [5.01, 8.84, 5.18], [5.73, 1.01, 10.06], [1.04, 6.11, 0.05], [10.03, 1.81, 8.92], [3.46, 6.82, 1.62], [7.89, 9.26, 1.78], [10.09, 6.09, 5.62]], "Zn": [[6.74, 0.63, 4.36], [0.58, 7.25, 2.88], [1.1, 3.33, 6.18], [2.1, 1.97, 3.33], [3.27, 2.97, 8.91], [5.21, 0.3, 7.45], [5.35, 3.31, 5.25], [4.01, 6.47, 6.14], [7.37, 1.76, 1.84], [2.22, 0.84, 0.52], [9.45, 4.78, 8.24], [9.69, 8.75, 7.05], [7.93, 3.82, 10.59], [10.57, 3.86, 3.5], [1.68, 10.37, 8.24], [6.28, 4.59, 8.14], [0.69, 9.07, 10.48], [8.54, 2.78, 6.17], [2.93, 5.0, 3.91], [4.37, 10.33, 2.45], [1.89, 9.53, 5.08], [6.37, 8.0, 7.94]]}}, "density": {"method": "The volume that VASP's r²SCAN+rVV10 gave after the learned potential's quench.", "known_error": "It was 4% from the measured density (root mean square) in 45 oxide glasses and dense films.", "g_per_cm3": 4.25}, "thermal_conductivity": {"method": "Calculated by the harmonic theory of Allen and Feldman, in r²SCAN+rVV10 without spin, by our plane-wave PAW DFT code. That relaxed the cell's atoms again at its volume, to 0.003 eV/Å, and found its force constants by perturbation theory, at 500 eV and Γ. They were interpolated to 4×4×4 wavevectors, with the long-ranged forces of the Born charges. A mode's diffusivity sums its couplings to the others by the heat flux, and we gave that sum's delta function a Gaussian's standard deviation of 1.2 meV, which is four spacings of the lower half of the modes. The modes have Bose–Einstein statistics, and the structure is frozen at every temperature. Anharmonicity, the long free paths of sound waves, any electrons' heat and a film's interfaces are left out.", "known_error": "It usually reads low, and it failed its check on films. For about 55 bulk oxide glasses at room temperature, it gave a median 0.8 of the measured value, and 0.65 to 1.1 for eight in ten. About a quarter of those were measured as diffusivities, which we multiplied by our own heat capacities. For 19 oxide and nitride films the median was 0.8 too, but that range was 0.5 to 1.6, and it predicted the changes between one laboratory's films no better than assuming none. In–Zn and In–Ga–Zn oxides read 0.45 to 0.75, and no oxide of Hf or Zr could be checked. Other temperatures are nearly unchecked, and the cold values can be much lower still, as Si₃N₄'s was at 100 K.", "at_300_k_w_per_m_k": 0.674, "along_x_y_and_z_at_300_k_w_per_m_k": [0.602, 0.687, 0.731], "by_temperature_w_per_m_k": {"100 K": 0.412, "150 K": 0.522, "200 K": 0.592, "250 K": 0.639, "300 K": 0.674, "400 K": 0.718, "500 K": 0.745, "600 K": 0.761}}, "dielectric_response": {"method": "Perturbation theory in r²SCAN+rVV10 by our DFT code, on a shifted 2×2×2 mesh, with the ions' part from the harmonic modes at Γ. One soft mode can dominate that part in a cell.", "known_error": "These weren't themselves checked against measurements. In 356 oxide cells both constants were a median 2% above those of a method in VASP, whose static constant erred by about 25% against measured oxides. That one was 1.6 to 1.8 times too high for five of nine films with much La or Zr, and only 0.4 to 0.6 of the four highest measured constants, those of Nb₂O₅, SrTa₂O₆, LaLuO₃ and a bismuth borate.", "electronic_dielectric_constant": 3.11, "static_dielectric_constant": 9.11, "mean_born_charges_e": {"Ga": 2.76, "O": -1.83, "Si": 3.19, "Zn": 2.07}}, "run_times": ["r²SCAN+rVV10 relaxation, perturbation theory with a field and Allen–Feldman sums in our DFT code (95 atoms): 454 s on 16 vCPUs (AMD EPYC)."]}